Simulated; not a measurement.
{"formula": "Tl2ThBr6", "space_group": "P2_1/c", "property": "band gap", "method": {"name": "HSE06, without phonons or spin–orbit coupling, but for the values that name the coupling", "program": "dft", "known_error": "In our tests on ten halides of Tl or Pb, HSE06 without spin–orbit coupling missed the measured gap by 0.3 eV on average, either way."}, "notes": ["HSE06's band edges were sought on its k-mesh, at points where the ground state's bands lie at or near their edges, and where its own levels pointed to a narrower gap. So a place that symmetry doesn't fix is usually taken from those bands, and is only rough.", "The change that spin–orbit coupling makes to the gap is from HSE06 made self-consistent with it.", "In our tests on five halides of Tl or Pb, HSE06's gap with the coupling was 0.4 to 1.0 eV narrower than the measured one.", "Coordinates of k are in the reciprocal axes of the conventional cell."], "caution": "The crystal's structure or ground state is in some doubt; see the notes after the results.", "values": {"band_gap_eV": 4.51, "gap_type": "indirect", "valence_top_at": "near k = (0, 0.25, 0)", "conduction_bottom_at": "zone-boundary point k = (0.5, 0, 0)", "least_direct_gap_eV": 4.62, "least_direct_gap_at": "Γ", "band_gap_with_spin_orbit_eV": 4.26, "least_direct_gap_with_spin_orbit_eV": 4.35}, "structure": {"cell": {"a": 7.4, "b": 8.159, "c": 12.731, "beta": 123.93}, "sites": [["Tl", "4e", 0.2796, 0.0888, 0.7508], ["Th", "2a", 0, 0, 0], ["Br", "4e", 0.1616, 0.019, 0.2607], ["Br", "4e", 0.2293, 0.7009, 0.0467], ["Br", "4e", 0.3649, 0.1845, 0.0467]], "relaxed_in": "r²SCAN+rVV10", "starting_structure": "a calculated one from the Alexandria database"}, "ground_state": {"method": "r²SCAN+rVV10", "program": "dft", "energy_above_hull_meV_per_atom": 19, "band_gap_eV": 3.94, "band_gap_with_spin_orbit_eV": 3.74, "magnetic_order": "none"}, "notes_on_the_results": {"notes": ["The remaining notes are on the crystal's structure and ground state.", "The crystal's relaxation moved far from the starting structure.", "The crystal lies 19 meV per atom above another structure of this formula, one built by analogy with a form of In₂ThBr₆, in space group C2/c."]}, "run_times": {"this_property": ["HSE06 single point with band energies, 2 runs (18 atoms): 24 s (8 k-points, bands at 3 k-points) and 35 s (12 k-points, bands at 8 k-points) on 16 vCPUs (Intel Xeon).", "HSE06+SOC single point with band energies (18 atoms, 8 k-points, bands at 3 k-points): 3.6 min on 32 vCPUs (Intel Xeon).", "Together these used 2.2 vCPU-hours."]}}